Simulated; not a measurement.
{"formula": "LaY(AsO4)2", "space_group": "I-4", "property": "orbital make-up of the electronic states", "method": {"name": "r²SCAN, with Löwdin's projections of the states", "program": "our DFT code", "known_error": "In our tests on 61 crystals, our DFT code and VASP agreed within 0.05 eV on a centre and 1 point on a share nine times in ten, but another choice of orbitals often changes a share by 10 to 60% of itself, and typically moves a centre by 0.1 eV, or by 0.3 for an early metal's d and 0.7 for a metal's p."}, "notes": ["Our DFT code projects the states on free atoms' orbitals, made orthogonal by Löwdin's method, and our own script averages over energy, so counts and shares are approximate.", "A shell's centre is the mean energy of the middle 80% of its filled states, over all its element's atoms, and its marks are the means around their 10% and 90% points. Its count includes its share of the bonds, so a formally empty shell has one too.", "What a shell has below the lowest energy that is counted, as in the 2s bands of N, O and F, is left out, so its count can be short.", "Energies are from the valence-band top, and states are counted down to −12 eV, or −17 for As 4s. A shell may have gaps between its marks, so its centre is a mean and needn't be a level. Weight in a distant band can pull a mark far out, and the centre too.", "The shares of the highest filled and the lowest empty state are means over any states that are degenerate with them. Those within 0.3 eV can differ, since a flatter band nearby can outweigh that state.", "The rest of the states lies in shells that aren't named, such as most elements' outer s, or in no orbital, as between the atoms. At the lowest empty state it is so large that the named shells are a poor description. Most metals' empty p shells aren't projected on, so their neighbours' counts and shares take in part of that weight.", "The d shells of La and Y are wide enough to take in part of the neighbours' states, so their weight in the filled states can be too high.", "The f shell of La is empty in the free atom, so its count is mixed in from other states, and its weight in the filled states depends much on the projection.", "r²SCAN puts the empty f levels of La too low, so their share of the lowest empty states can be too high.", "The remaining notes are on the crystal's structure and ground state.", "The gap in r²SCAN is typically 20 to 30% too narrow, by our tests."], "structure": {"cell": {"a": 5.094, "c": 11.561}, "sites": [["La", "2a", 0, 0, 0], ["Y", "2c", 0, 0.5, 0.25], ["As", "2b", 0, 0, 0.5], ["As", "2d", 0, 0.5, 0.75], ["O", "8g", 0.129, 0.2477, 0.4199], ["O", "8g", 0.147, 0.7465, 0.8245]], "relaxed_in": "r²SCAN", "starting_structure": "a calculated one from the Alexandria database"}, "values": {"filled_shells": {"La 5d": {"electrons_per_atom": 1.1, "centre_eV": -2.93, "lower_mark_eV": -5.8, "upper_mark_eV": -1.0}, "La 4f": {"electrons_per_atom": 0.2, "centre_eV": -1.82, "lower_mark_eV": -4.9, "upper_mark_eV": -0.4}, "Y 4d": {"electrons_per_atom": 1.1, "centre_eV": -2.92, "lower_mark_eV": -5.7, "upper_mark_eV": -1.1}, "As 4s": {"electrons_per_atom": 0.5, "centre_eV": -8.06, "lower_mark_eV": -8.8, "upper_mark_eV": -7.7}, "As 4p": {"electrons_per_atom": 1.2, "centre_eV": -4.58, "lower_mark_eV": -5.1, "upper_mark_eV": -3.3}, "O 2p": {"electrons_per_atom": 4.9, "centre_eV": -2.14, "lower_mark_eV": -5.3, "upper_mark_eV": -0.4}}, "shares_within_0.3_eV_of_the_valence_band_top_percent": {"O 2p": 97, "Y 4d": 1, "the rest": 2}, "shares_within_0.3_eV_of_the_conduction_band_bottom_percent": {"As 4s": 24, "Y 4d": 20, "O 2p": 16, "La 5d": 13, "La 4f": 11, "As 4p": 1, "the rest": 15}, "shares_of_the_highest_filled_state_percent": {"O 2p": 97, "As 4p": 1, "the rest": 2}, "shares_of_the_lowest_empty_state_percent": {"As 4s": 23, "O 2p": 20, "La 4f": 6, "Y 4d": 2, "La 5d": 1, "the rest": 48}}, "ground_state": {"method": "r²SCAN", "program": "our DFT code", "energy_above_hull_meV_per_atom": 24, "magnetic_order": "none"}, "run_times": {"this_property": ["Our DFT code, r²SCAN single point with density of states (12 atoms, 6×6×6 k-mesh, 12×12×12 k-mesh for the density of states): 27 s on 16 vCPUs (AMD EPYC)."]}}